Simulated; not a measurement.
{"property": "capture of carriers at a defect's level", "host": "β-Ga₂O₃", "formula": "Ga2O3", "space_group": "C2/m", "defect": "Zr on a site of Ga next to a vacancy of O", "symbol": "Zr_Ga–v_O", "level": "(+2/+1)", "lies_on": "site 2 of Ga's 2 kinds (6 O at a mean 2.00 Å in the crystal) and site 2 of O's 3 kinds (4 Ga at a mean 2.01 Å in the crystal)", "method": "Every value is calculated by DFT, and not measured, in our plane-wave PAW DFT code. Each is under its method's name: the screened hybrid HSE06; DD-r²SCAN, which is r²SCAN with a share of 1/ε∞ = 0.265 of unscreened exact exchange; the middle-range hybrid HISS; or plain r²SCAN, whose gap is too narrow. The cell has 170 sites, on r²SCAN's lattice, with one mean-value k-point and smooth cutoffs centred on 510 eV (HSE06 and HISS) and 540 eV (DD-r²SCAN and r²SCAN). Each charge's start came from a search of many sites, shapes and spins in r²SCAN and HSE06, on an earlier build. HSE06 relaxed those starts. To find two states that a downhill path joins, one charge's structure is then given the other charge and relaxed. Each method relaxed both states at those spins, and followed each along the line through the minima, with closed shells kept unpolarised. Lower electronic states were searched for at both minima's structures, and not at the other points. The points take a looser SCF tolerance than the default, which moved a test's energy by under 0.2 meV. Where the carrier leaves its orbital on the defect, the difference of the two curves is extended as a straight line. Levels have Kumagai and Oba's correction (Phys. Rev. B 89, 195205), and count from that method's own band edges. The ions beyond the cell are added, as a second vibration that a point charge displaces, to the relaxation energies, Huang–Rhys factors, light, barriers and cross-sections. Cross-sections follow Alkauskas, Yan and Van de Walle (Phys. Rev. B 90, 075202), on each method's anharmonic curves. All take HSE06's electron–phonon coupling with the bands within 26 meV of the edge, uncorrected for the cell's charge, and a point charge's Sommerfeld factor at HSE06's harmonic mean mass. That analysis is by our own code. There is no spin–orbit coupling, dispersion term, vibrational entropy or narrowing of the gap by vibrations.", "lab_check": {"result": "This kind missed most of the marks that were set before it was compared with measurements. Only its levels passed. The figures are HSE06's, mostly for Si, Ge and GaN, and no gate oxide or silicon nitride was checked.", "levels": "Passed in HSE06 and DD-r²SCAN, and missed in the other two. 55 of 57 were found, and missed by 0.13 eV on average (10% of the gap), and by up to 0.67. DD-r²SCAN's missed by 0.13, HISS's by 0.18 and r²SCAN's by 0.28. Differences within a host missed by 0.14 eV, which is 90% of their mean size, though those over 0.2 eV had the right sign in 93% of pairs. The only three in oxides (Ga₂O₃ and ZnO) were all about 0.4 eV too shallow (34 to 71% of their depth). HSE06's gaps of GaN and AlN are 8% too narrow, and the other hybrids' 5 to 16% too wide. Oxides' gaps may be further off.", "relaxation_energies": "Missed. 20 were too large by 0.17 eV on average (53% of the measured mean), as an offset and not a factor, and the other hybrids' were larger still. In GaN about 0.07 eV of that comes from how the measured ones are defined. Changes within a host were good to 28%, and those over 0.1 eV had the right sign in 96% of pairs. Ten phonon energies were 37% too low, largely as they leave out the ions beyond the cell.", "light": "Missed. All 16 energies were too low, by 0.45 eV on average (17%; DD-r²SCAN's missed by 12% and HISS's by 11%) and by up to 1.3 in ZnO, though changes over 0.2 eV within a host all had the right sign. Ten widths in GaN were within 11% on average, but their order was unreliable.", "cross_sections": "Missed badly. 30 of 44 got a value. The 16 that release under three times their relaxation energy were off by a median factor of 10, and by up to 10⁵. The other 14 were off by a median factor of about 6,000, and by up to 10¹⁰ or more, nearly all too low, as were all 7 at attractive centres.", "barriers": "Missed. The cross-sections' own had a value for only 11, which missed by 0.02 eV on average, or as much as their size. Of the 16 classical barriers on the curves, 8 were under 0.1 eV, and the rest were 0.12 to 2.3 eV. So a high barrier or a small cross-section here doesn't show that the real capture is slow."}, "known_error": "A random sample, of 69 levels of 25 defects, was repeated in HSE06 in a cell about twice as large, at one k-point. In gaps over 2 eV the levels moved by 0.3% of the gap on average, the relaxation energies by 1.5% of their mean and the barriers by 5% of theirs. In narrower gaps those were 1.3%, 7% and 27%, the last mostly in a few cases. Cross-sections typically moved under twofold, but at worst by over 10⁵ (in Ge). By the later, fuller set of those repeats, about one in nine distances between the minima, and one in seven Huang–Rhys factors, moved by 10% or more. Searching 26 crossings in all coordinates changed their barriers by about 20% of their mean, and lowered 5 by over 0.1 eV. In a small cell, VASP's HSE06 repeated 172 sums of the two relaxation energies to 0.3% of their mean in the wider gaps, and to 0.5% in the narrower. In one more it ended in another electronic state, and was 55% higher. A barrier that rests on an extended curve is rough. Searching 61 defects again, with three times the random moves, found a lower state at 7 of their 183 stable charges (4%).", "definitions": "Q is the mass-weighted distance along the straight line from the higher charge's minimum (x = 0) to the lower's (x = 1). A charge's relaxation energy is its energy at the other's structure above its own minimum. Its phonon energy is from the cell's curvature along Q about that minimum, and its Huang–Rhys factor counts the phonons in its relaxation. A barrier on the curves is the least classical energy at which the two states meet, with the carrier at its band's edge. Tunnelling or a crossing off the line can make a real activation energy far lower, and a repulsive centre's field adds to it. Marcus's is (released − λ)²/4λ, for the mean relaxation energy λ, where the two are within twofold. A capture is inverted if it releases more than the final charge's relaxation energy. Light's energies are vertical ones, between the level and that band's edge. They're given where they lie in the gap and both charges keep the carrier on the defect, and don't show that it glows. A width is at half height, for a Gaussian. It takes one vibration along the line for all those in the cell, and so is narrower than they would give wherever soft and stiff ones both take part. A cross-section is for direct capture by many phonons alone, into one final structure, and is the coefficient over √(3kT/m), with the density-of-states mass. It leaves out capture through excited or hydrogen-like states, other vibrations, Auger capture and light, so a real one can be far larger. The carrier is taken to be in its band, though many oxides trap holes by themselves. A host's atom between the sites, with an empty site beside it, has sometimes just swung aside by about 1 Å, with its bonds whole. A small v is a vacancy.", "notes_with_values_in_HSE06_unless_they_name_another_method": ["In this host HSE06 traps a hole with no defect, about 0.24 eV from its band's edge. So a defect binds one only by as much as its level is deeper than that.", "Some of these results are doubtful; see the notes after them."], "band_gap_eV": {"HSE06": 4.21, "DD-r²SCAN": 5.54, "HISS": 5.39, "r²SCAN": 3.02}, "level_above_valence_band_eV": {"HSE06": 2.31, "DD-r²SCAN": 3.11, "HISS": 3.02, "r²SCAN": 1.46}, "distance_between_the_minima_u½Å": {"HSE06": 3.55, "DD-r²SCAN": 3.53, "HISS": 3.57, "r²SCAN": 3.45}, "longest_move_of_an_atom_Å": {"HSE06": 0.32, "DD-r²SCAN": 0.32, "HISS": 0.33, "r²SCAN": 0.31}, "part_of_each_relaxation_energy_from_ions_beyond_the_cell_eV": 0.3, "states": [{"charge": 2, "net_spin_μB": 1, "structure_in_HSE06": "One Zr lies on a 6-fold site of Ga, with 5 O at 1.96 to 2.14 Å. A 4-fold site of O is empty, 2.15 Å from the Zr.", "relaxation_energy_eV": {"HSE06": 1.22, "DD-r²SCAN": 1.29, "HISS": 1.34, "r²SCAN": 1.11}, "phonon_energy_meV": {"HSE06": 24, "DD-r²SCAN": 25, "HISS": 25, "r²SCAN": 23}, "Huang_Rhys_factor": {"HSE06": 43.0, "DD-r²SCAN": 44.0, "HISS": 45.0, "r²SCAN": 39.0}}, {"charge": 1, "net_spin_μB": 0, "structure_in_HSE06": "One Zr lies on a 6-fold site of Ga, with 5 O at 2.01 to 2.15 Å. A 4-fold site of O is empty, 2.04 Å from the Zr.", "relaxation_energy_eV": {"HSE06": 1.22, "DD-r²SCAN": 1.29, "HISS": 1.35, "r²SCAN": 1.1}, "phonon_energy_meV": {"HSE06": 27, "DD-r²SCAN": 28, "HISS": 29, "r²SCAN": 26}, "Huang_Rhys_factor": {"HSE06": 38.0, "DD-r²SCAN": 39.0, "HISS": 41.0, "r²SCAN": 34.0}}], "electron_capture": {"reaction": "Zr_Ga–v_O(+2) + e⁻ → Zr_Ga–v_O(+1)", "centre": "attractive", "energy_released_eV": {"HSE06": 1.89, "DD-r²SCAN": 2.43, "HISS": 2.37, "r²SCAN": 1.56}, "barrier_rests_on_an_extended_curve_in": "DD-r²SCAN and HISS", "barrier_on_the_curves_eV": {"r²SCAN": 0.06}, "Marcus's_barrier_eV": {"HSE06": 0.09, "DD-r²SCAN": 0.25, "HISS": 0.19, "r²SCAN": 0.05}, "emitted_light_eV": {"HSE06": 0.68, "DD-r²SCAN": 1.14, "HISS": 1.02, "r²SCAN": 0.46}, "its_width_at_0_K_eV": {"HSE06": 0.48, "DD-r²SCAN": 0.5, "HISS": 0.51}, "absorbed_light_that_frees_the_carrier_eV": {"HSE06": 3.11, "DD-r²SCAN": 3.72, "HISS": 3.71, "r²SCAN": 2.67}, "doubts_on_the_cross_section": "A value over 1.6e-13 cm² passes what s-wave scattering allows at 300 K, so it only shows that the capture is very fast.", "direct_multiphonon_cross_section_at_300_K_cm²": {"HSE06": 1.7e-13, "DD-r²SCAN": 1.5e-15, "HISS": 9.4e-15, "r²SCAN": 7.3e-13}, "its_range_among_the_hybrids_in_decades": 2.1, "in_HSE06": {"coupling_eV_per_u½Å": 0.12, "coupling_taken_at": "Zr_Ga–v_O(+1)", "Sommerfeld_factor_at_300_K": 15.0, "coefficient_at_300_K_cm³_per_s": 3.7e-06, "cross_section_cm²": {"150 K": 1.4e-13, "450 K": 2.1e-13}, "its_activation_energy_near_300_K_eV": 0.01}}, "hole_capture": {"reaction": "Zr_Ga–v_O(+1) + h⁺ → Zr_Ga–v_O(+2)", "centre": "repulsive", "energy_released_eV": {"HSE06": 2.31, "DD-r²SCAN": 3.11, "HISS": 3.02, "r²SCAN": 1.46}, "barrier_on_the_curves_eV": {"r²SCAN": 0.03}, "Marcus's_barrier_eV": {"HSE06": 0.25, "DD-r²SCAN": 0.65, "HISS": 0.52, "r²SCAN": 0.03}, "emitted_light_eV": {"HSE06": 1.1, "DD-r²SCAN": 1.83, "HISS": 1.68, "r²SCAN": 0.36}, "its_width_at_0_K_eV": {"HSE06": 0.5, "DD-r²SCAN": 0.52, "HISS": 0.53}, "absorbed_light_that_frees_the_carrier_eV": {"HSE06": 3.53, "DD-r²SCAN": 4.4, "HISS": 4.37, "r²SCAN": 2.56}, "doubts_on_the_cross_section": "A point charge overstates the repulsion of so heavy or weakly screened a carrier.", "direct_multiphonon_cross_section_at_300_K_cm²": {"HSE06": 4.9e-24, "DD-r²SCAN": "under 1e-24", "HISS": "under 1e-24", "r²SCAN": 2.5e-21}, "in_HSE06": {"coupling_eV_per_u½Å": 0.0028, "coupling_taken_at": "Zr_Ga–v_O(+2)", "Sommerfeld_factor_at_300_K": 1.4e-05, "coefficient_at_300_K_cm³_per_s": 2.9e-17, "cross_section_cm²": {"150 K": "under 1e-24", "450 K": 9.4e-23}, "its_activation_energy_near_300_K_eV": 0.19}}, "agreement_between_methods": {"the_level_lies": {"in the gap's upper half": "HSE06, DD-r²SCAN and HISS", "in the gap's lower half": "r²SCAN"}, "the_lower_barrier_on_the_curves_is": {"the electron's": "HSE06, DD-r²SCAN and HISS", "neither, within 0.05 eV or both too high": "r²SCAN"}, "the_electron's_capture_is": {"inverted": "HSE06, DD-r²SCAN, HISS and r²SCAN"}, "the_hole's_capture_is": {"inverted": "HSE06, DD-r²SCAN, HISS and r²SCAN"}, "range_of_λ_among_the_hybrids_as_percent_of_its_mean": 10}, "atoms_in_HSE06": {"orbital_that_takes_the_carrier": "By Löwdin's projections at x = 0.5 and one k-point, which can make like atoms differ, it has 37% on Ga1 (mostly p), 12% on Zr1 (mostly d) and 5% on Ga2 (mostly p), and 4% on the half of the atoms that is furthest from the defect.", "bonds_and_near_distances_that_change_most_Å_from_+2_to_+1": ["Ga1–Zr1 3.416 → 3.041", "Ga1–Ga2 3.691 → 3.326", "Ga1–Ga3 3.689 → 3.332", "Ga1–O8 1.827 → 1.937", "Ga1–O6 1.827 → 1.903", "Ga1–O7 1.825 → 1.901", "Ga4–O9 2.059 → 2.123", "O1–Zr1 1.958 → 2.022", "Ga5–O10 2.058 → 2.120"], "shortest_distances_between_a_vacancy's_neighbours_Å": ["Ga–Zr 3.42 → 3.04 (3.28 in the perfect crystal)", "Ga–Ga 3.33 → 3.24 (3.04 in the perfect crystal)", "Ga–Zr 3.40 → 3.28 (3.11 in the perfect crystal)", "Ga–Zr 3.41 → 3.29 (3.11 in the perfect crystal)", "Ga–Ga 3.69 → 3.33 (3.45 in the perfect crystal)", "Ga–Ga 3.69 → 3.33 (3.45 in the perfect crystal)"], "columns": "atom | place at x = 0, in Å from the defect's middle | move to x = 1, in Å | moments at x = 0 and 1, in μB | Bader charges likewise", "nearest_atoms": ["Zr1 | -1.00 0.00 -0.39 | 0.12 0.00 0.00 | 0.16 0.00 | 2.63 2.61", "Ga1 | 2.36 -0.01 -0.97 | -0.22 0.00 0.23 | 0.35 0.00 | 1.40 0.94", "O1 | -2.94 0.00 -0.68 | 0.06 0.00 0.01 | 0.01 0.00 | -1.32 -1.34", "O2 | -0.53 1.60 -1.50 | -0.03 0.02 -0.02 | 0.02 0.00 | -1.34 -1.34", "O3 | -0.52 -1.60 -1.50 | -0.03 -0.03 -0.02 | 0.02 0.00 | -1.34 -1.34", "O4 | -0.99 1.49 1.16 | -0.02 0.02 -0.02 | 0.01 0.00 | -1.37 -1.37", "O5 | -0.98 -1.49 1.16 | -0.02 -0.02 -0.02 | 0.01 0.00 | -1.37 -1.37", "Ga2 | 0.83 1.66 1.94 | 0.03 -0.05 -0.08 | 0.05 0.00 | 1.98 1.95", "Ga3 | 0.84 -1.67 1.95 | 0.02 0.04 -0.07 | 0.05 0.00 | 1.98 1.95", "O6 | 3.32 1.51 -0.62 | 0.00 -0.03 0.00 | 0.05 0.00 | -1.32 -1.33", "O7 | 3.32 -1.52 -0.62 | 0.00 0.03 0.00 | 0.05 0.00 | -1.32 -1.33", "O8 | 1.86 -0.01 -2.73 | 0.01 0.00 0.07 | 0.05 0.00 | -1.33 -1.34", "Ga4 | 2.24 1.52 -3.87 | -0.01 -0.03 0.07 | 0.00 0.00 | 2.06 2.05", "Ga5 | 2.24 -1.54 -3.88 | -0.01 0.03 0.07 | 0.00 0.00 | 2.05 2.05", "O9 | 2.40 3.03 -5.26 | -0.01 0.01 0.01 | 0.00 0.00 | -1.34 -1.34", "O10 | 2.39 -3.04 -5.27 | 0.00 0.00 0.01 | 0.00 0.00 | -1.34 -1.34"]}, "curves_in_HSE06": {"columns": "x | Q in u½Å | the cell's energy in eV above its own minimum, of Zr_Ga–v_O(+2) | of Zr_Ga–v_O(+1). Brackets mark a point that the curve leaves out, as one charge's electrons are changing their state there or before it, and a dash one that wasn't obtained.", "points": ["-2.23 | -7.92 | 2.417 | –", "-1.41 | -5.00 | 1.308 | (3.197)", "-0.87 | -3.09 | 0.571 | (2.414)", "-0.40 | -1.42 | 0.129 | 1.606", "0.00 | 0.00 | 0.000 | 0.920", "0.25 | 0.89 | 0.054 | 0.548", "0.50 | 1.77 | 0.222 | 0.256", "0.75 | 2.66 | 0.509 | 0.067", "1.00 | 3.55 | 0.920 | 0.000", "1.37 | 4.85 | 1.749 | 0.156", "1.71 | 6.08 | 2.772 | 0.615", "2.06 | 7.31 | (3.991) | 1.414", "2.41 | 8.57 | – | 2.615"]}, "host_crystal": {"primitive_cell_Å": ["0.0000 3.0398 0.0000", "-1.3888 0.0000 5.6410", "6.1283 -1.5199 0.0022"], "supercell_matrix": [[-2, -2, -1], [-4, 1, 0], [1, -1, -2]], "nearest_image_Å": 12.6, "means_over_directions_in_r²SCAN": {"optical_permittivity": 3.78, "static_permittivity": 11.0, "mean_longitudinal_optical_phonon_meV": 80}, "masses_of_one_band_and_valley_in_HSE06": {"electron": {"density_of_states": 0.27, "harmonic_mean": 0.27}, "hole": {"density_of_states": 3.7, "harmonic_mean": 3.6}}}, "notes_on_the_results": {"notes_with_values_in_HSE06_unless_they_name_another_method": ["This Zr_Ga–v_O(+2) lies 0.63 eV above the lowest that was found at that charge, which lies on site 1 of O's 3 kinds (3 Ga at a mean 1.91 Å in the crystal) and site 2 of Ga's 2 kinds (6 O at a mean 2.00 Å in the crystal) and is no longer the defect as it's named. The level between the two charges' lowest states, which needs a change of site, is at 2.50 eV from the valence band's edge.", "Zr_Ga–v_O(+2) is never the lowest charge if another defect of the same atoms counts at +3 and the lowest form at +2 doesn't (a negative U), by at least 0.74 eV: +3 and +1 are equal at 2.61 eV from the valence band's edge, though their lowest states and its own aren't all on one kind of site.", "This Zr_Ga–v_O(+1) lies 0.44 eV above the lowest that was found at that charge, which lies on site 2 of Ga's 2 kinds (6 O at a mean 2.00 Å in the crystal) and site 3 of O's 3 kinds (3 Ga at a mean 1.87 Å in the crystal). The level between the two charges' lowest states, which needs a change of site, is at 2.50 eV from the valence band's edge.", "In the search for starts this pair at +2 and +1 lay above its separated parts at every Fermi level, so there it isn't bound, and would last only while they can't move."]}, "run_times": ["HSE06 relaxation and search for lower electronic states in our DFT code, 4 runs (169 atoms): 21 to 27 s each on one H100.", "HSE06 in our DFT code: both charges' relaxations, the points of both curves, and the searches for lower electronic states (169 atoms): 173 s on one H100.", "HSE06 relaxation of the perfect supercell, and band edges in the primitive cell, in our DFT code (170 atoms): 19 s on one H200.", "HSE06 electron–phonon couplings with the band edges in our DFT code (169 atoms): 179 s on one H100.", "DD-r²SCAN in our DFT code: both charges' relaxations, the points of both curves, and the searches for lower electronic states (169 atoms): 280 s on one H100.", "DD-r²SCAN relaxation of the perfect supercell, and band edges in the primitive cell, in our DFT code (170 atoms): 17 s on one H200.", "HISS in our DFT code: both charges' relaxations, the points of both curves, and the searches for lower electronic states (169 atoms): 277 s on one H100.", "HISS relaxation of the perfect supercell, and band edges in the primitive cell, in our DFT code (170 atoms): 51 s on one H200.", "r²SCAN in our DFT code: both charges' relaxations, the points of both curves, and the searches for lower electronic states (169 atoms): 888 s on 32 vCPUs (Intel Xeon 6975P-C).", "r²SCAN relaxation of the perfect supercell, and band edges in the primitive cell, in our DFT code (170 atoms): 20 s on 32 vCPUs (AMD EPYC)."]}